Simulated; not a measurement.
{"formula": "Ti2TaMo", "space_group": "F-43m", "property": "magnetocrystalline anisotropy and orbital moments", "method": {"name": "r²SCAN with spin–orbit coupling, by second variation with a local stand-in for r²SCAN's exchange–correlation kernel in the spins' response", "program": "dft", "known_error": "We haven't tested its orbital moments against measurements."}, "notes": ["Orbital moments are means over a site's atoms, within atomic spheres, in second variation, and positive where parallel to the atom's spin.", "The finest k-mesh has 512 points, with 50 empty bands and a smearing of 0.1 eV.", "An element's sites are numbered as they come in the structure.", "The remaining notes are on the crystal's structure and ground state.", "r²SCAN can give a metal moments that are too large, or that the real one lacks, and can choose the wrong order."], "values": {"anisotropy_constant_MJ_per_m3": null, "spin_magnetisation_T": 0.38, "orbital_moments_μB": {"spins along a": {"Ti1": -0.022, "Ti2": -0.049, "Ta": 0.006, "Mo": -0.011}}}, "structure": {"cell": {"a": 6.46}, "sites": [["Ti", "4a", 0, 0, 0], ["Ti", "4c", 0.25, 0.25, 0.25], ["Ta", "4b", 0.5, 0.5, 0.5], ["Mo", "4d", 0.75, 0.75, 0.75]], "relaxed_in": "r²SCAN", "starting_structure": "a calculated one from the Open Quantum Materials Database"}, "ground_state": {"method": "r²SCAN", "program": "dft", "energy_above_hull_meV_per_atom": 56, "magnetic_order": "ferromagnetic"}, "notes_on_the_results": {"notes": ["Spin–orbit coupling is added to the collinear state by second variation. In r²SCAN the spin moments within atomic spheres are Ti1 0.75, Ti2 1.02, Ta 0.12, Mo −0.29 μB.", "The crystal and its order are cubic, so to second order in the coupling no direction is favoured. The fourth-order constant that is left isn't calculated. In a metal it is usually some hundredths of a MJ/m³, but can be much more where an atom has a large orbital moment.", "The remaining notes are on the crystal's structure and ground state.", "Another structure of this formula, one from Alexandria in space group Immm, lies 38 meV per atom below the crystal."]}, "run_times": {"this_property": ["r²SCAN single point with force-theorem magnetic anisotropy (4 atoms, 8×8×8 k-mesh, spin-polarised): 44 s on 4 vCPUs (Intel Xeon)."]}}